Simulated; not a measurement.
{"series": "Ions by the loss of CF3 from MMe3(CF3), in the gas", "what_changes": "the central atom, M", "about": "These values are gathered from the members' own records, and the series may have further members that aren't given here. A pair of members is compared in the methods that have both. The methods disagree on it if two put it in opposite orders, each by more than any stated margin, and it's otherwise too close to tell if one is within that margin. Signs are counted likewise. A percentage is null where the mean size is within the margin. Agreement between methods doesn't show that they're right.", "quantities": [{"quantity": "the threshold at 0 K of dissociative attachment, with the electron on what is lost, in eV", "methods_and_checks": ["A threshold is the least energy that an electron has to bring for the parts at rest, with no barrier or resonance calculated, and a negative one means that the step gives out energy. Single points in PySCF, in a triple-zeta basis with diffuse functions (quadruple zeta for CCSD(T)), on ωB97X-D3(BJ) structures, with a shared spin–orbit shift and, unless the value is vertical, zero-point energy. A member may never have been made. Each ion has the lowest form that any start reached. Other isomers weren't searched for, and may lie lower. Thresholds of attachment aren't checked against measurements."], "members": [{"member": "e⁻ + SiMe3(CF3) → SiMe3 + CF3⁻", "ωB97M-V": 2.32, "PBE0-D3(BJ)": 2.27, "r²SCAN-D4": 2.19, "B2GP-PLYP-D3(BJ)": 2.28, "CCSD(T)": 2.29}, {"member": "e⁻ + GeMe3(CF3) → GeMe3 + CF3⁻", "ωB97M-V": 1.77, "PBE0-D3(BJ)": 1.87, "r²SCAN-D4": 1.79, "B2GP-PLYP-D3(BJ)": 1.86}, {"member": "e⁻ + SnMe3(CF3) → SnMe3 + CF3⁻", "ωB97M-V": 1.29, "PBE0-D3(BJ)": 1.39, "r²SCAN-D4": 1.28, "B2GP-PLYP-D3(BJ)": 1.35}], "agreement": {"margin": 0.05, "all methods": {"on_each_member's_sign": {"agree": 3, "disagree": 0}, "on_each_pair's_order": {"agree": 3, "disagree": 0}}, "PBE0-D3(BJ) against ωB97M-V": {"on_each_member's_sign": {"agree": 3, "disagree": 0}, "on_each_pair's_order": {"agree": 3, "disagree": 0}, "mean_difference": 0.05, "mean_absolute_difference_as_percent_of_the_mean_size": 4.6, "mean_absolute_difference_in_changes_between_members_as_percent_of_their_mean_size": 14.6}, "r²SCAN-D4 against ωB97M-V": {"on_each_member's_sign": {"agree": 3, "disagree": 0}, "on_each_pair's_order": {"agree": 3, "disagree": 0}, "mean_difference": -0.04, "mean_absolute_difference_as_percent_of_the_mean_size": 3.0, "mean_absolute_difference_in_changes_between_members_as_percent_of_their_mean_size": 14.6}, "B2GP-PLYP-D3(BJ) against ωB97M-V": {"on_each_member's_sign": {"agree": 3, "disagree": 0}, "on_each_pair's_order": {"agree": 3, "disagree": 0}, "mean_difference": 0.0367, "mean_absolute_difference_as_percent_of_the_mean_size": 3.5, "mean_absolute_difference_in_changes_between_members_as_percent_of_their_mean_size": 12.6}}}, {"quantity": "the threshold at 0 K of dissociative ionisation, in eV", "methods_and_checks": ["A threshold is the least energy that an electron has to bring for the parts at rest, with no barrier or resonance calculated, and a negative one means that the step gives out energy. Single points in PySCF, in a triple-zeta basis with diffuse functions (quadruple zeta for CCSD(T)), on ωB97X-D3(BJ) structures, with a shared spin–orbit shift and, unless the value is vertical, zero-point energy. A member may never have been made. Each ion has the lowest form that any start reached. Other isomers weren't searched for, and may lie lower. The check that follows covers only the members that are marked as within it. On 16 measured thresholds of dissociative ionisation (of halomethanes, three hydrides and three carbonyls), ωB97M-V is off by a mean of 0.25 eV (2.1%), which passes the limit of 3% that was set beforehand, as do its trends."], "members": [{"member": "e⁻ + SiMe3(CF3) → SiMe3⁺ + CF3 + 2 e⁻", "ωB97M-V": 10.2, "PBE0-D3(BJ)": 10.0, "r²SCAN-D4": 9.99, "B2GP-PLYP-D3(BJ)": 10.1, "CCSD(T)": 10.31}, {"member": "e⁻ + GeMe3(CF3) → GeMe3⁺ + CF3 + 2 e⁻", "ωB97M-V": 9.84, "PBE0-D3(BJ)": 9.63, "r²SCAN-D4": 9.66, "B2GP-PLYP-D3(BJ)": 9.77}, {"member": "e⁻ + SnMe3(CF3) → SnMe3⁺ + CF3 + 2 e⁻", "ωB97M-V": 9.43, "PBE0-D3(BJ)": 9.18, "r²SCAN-D4": 9.19, "B2GP-PLYP-D3(BJ)": 9.3}], "agreement": {"margin": 0.05, "all methods": {"on_each_member's_sign": {"agree": 3, "disagree": 0}, "on_each_pair's_order": {"agree": 3, "disagree": 0}}, "PBE0-D3(BJ) against ωB97M-V": {"on_each_member's_sign": {"agree": 3, "disagree": 0}, "on_each_pair's_order": {"agree": 3, "disagree": 0}, "mean_difference": -0.22, "mean_absolute_difference_as_percent_of_the_mean_size": 2.2, "mean_absolute_difference_in_changes_between_members_as_percent_of_their_mean_size": 6.5}, "r²SCAN-D4 against ωB97M-V": {"on_each_member's_sign": {"agree": 3, "disagree": 0}, "on_each_pair's_order": {"agree": 3, "disagree": 0}, "mean_difference": -0.21, "mean_absolute_difference_as_percent_of_the_mean_size": 2.1, "mean_absolute_difference_in_changes_between_members_as_percent_of_their_mean_size": 7.8}, "B2GP-PLYP-D3(BJ) against ωB97M-V": {"on_each_member's_sign": {"agree": 3, "disagree": 0}, "on_each_pair's_order": {"agree": 3, "disagree": 0}, "mean_difference": -0.1, "mean_absolute_difference_as_percent_of_the_mean_size": 1.0, "mean_absolute_difference_in_changes_between_members_as_percent_of_their_mean_size": 7.8}}}, {"quantity": "the threshold at 0 K of dissociative attachment, with the electron on what remains, in eV", "methods_and_checks": ["A threshold is the least energy that an electron has to bring for the parts at rest, with no barrier or resonance calculated, and a negative one means that the step gives out energy. Single points in PySCF, in a triple-zeta basis with diffuse functions (quadruple zeta for CCSD(T)), on ωB97X-D3(BJ) structures, with a shared spin–orbit shift and, unless the value is vertical, zero-point energy. A member may never have been made. Each ion has the lowest form that any start reached. Other isomers weren't searched for, and may lie lower. Thresholds of attachment aren't checked against measurements."], "members": [{"member": "e⁻ + SiMe3(CF3) → SiMe3⁻ + CF3", "ωB97M-V": 3.23, "PBE0-D3(BJ)": 3.05, "r²SCAN-D4": 3.01, "B2GP-PLYP-D3(BJ)": 3.16, "CCSD(T)": 3.14}, {"member": "e⁻ + GeMe3(CF3) → GeMe3⁻ + CF3", "ωB97M-V": 2.39, "PBE0-D3(BJ)": 2.27, "r²SCAN-D4": 2.16, "B2GP-PLYP-D3(BJ)": 2.36}, {"member": "e⁻ + SnMe3(CF3) → SnMe3⁻ + CF3", "ωB97M-V": 1.57, "PBE0-D3(BJ)": 1.41, "r²SCAN-D4": 1.27, "B2GP-PLYP-D3(BJ)": 1.44}], "agreement": {"margin": 0.05, "all methods": {"on_each_member's_sign": {"agree": 3, "disagree": 0}, "on_each_pair's_order": {"agree": 3, "disagree": 0}}, "PBE0-D3(BJ) against ωB97M-V": {"on_each_member's_sign": {"agree": 3, "disagree": 0}, "on_each_pair's_order": {"agree": 3, "disagree": 0}, "mean_difference": -0.153, "mean_absolute_difference_as_percent_of_the_mean_size": 6.4, "mean_absolute_difference_in_changes_between_members_as_percent_of_their_mean_size": 3.6}, "r²SCAN-D4 against ωB97M-V": {"on_each_member's_sign": {"agree": 3, "disagree": 0}, "on_each_pair's_order": {"agree": 3, "disagree": 0}, "mean_difference": -0.25, "mean_absolute_difference_as_percent_of_the_mean_size": 10.4, "mean_absolute_difference_in_changes_between_members_as_percent_of_their_mean_size": 4.8}, "B2GP-PLYP-D3(BJ) against ωB97M-V": {"on_each_member's_sign": {"agree": 3, "disagree": 0}, "on_each_pair's_order": {"agree": 3, "disagree": 0}, "mean_difference": -0.0767, "mean_absolute_difference_as_percent_of_the_mean_size": 3.2, "mean_absolute_difference_in_changes_between_members_as_percent_of_their_mean_size": 6.0}}}]}